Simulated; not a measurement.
{"formula": "Pd12Cu6Se", "space_group": "R-3", "property": "orbital make-up of the electronic states", "method": {"name": "r²SCAN, with Löwdin's projections of the states", "program": "our DFT code", "known_error": "In our tests on 61 crystals, our DFT code and VASP agreed within 0.05 eV on a centre and 1 point on a share nine times in ten, but another choice of orbitals often changes a share by 10 to 60% of itself, and typically moves a centre by 0.1 eV, or by 0.3 for an early metal's d and 0.7 for a metal's p."}, "notes": ["Our DFT code projects the states on free atoms' orbitals, made orthogonal by Löwdin's method, and our own script averages over energy, so counts and shares are approximate.", "A shell's centre is the mean energy of the middle 80% of its filled states, over all its element's atoms, and its marks are the means around their 10% and 90% points. Its count includes its share of the bonds, so a formally empty shell has one too.", "Energies are from the Fermi level, and states are counted down to −12 eV, or −17 for Se 4p. A shell may have gaps between its marks, so its centre is a mean and needn't be a level. Weight in a distant band can pull a mark far out, and the centre too.", "Densities of states are of both spins, and are converged to about 5%, except beside narrow peaks and in dips. Those at the Fermi level are averaged over about 0.1 eV, so beside a steep edge they take in its tail.", "The rest of the states lies in shells that aren't named, such as most elements' outer s, or in no orbital, as between the atoms. Most metals' empty p shells aren't projected on, so their neighbours' counts and shares take in part of that weight.", "These states are calculated without spin–orbit coupling, which would split Se 4p."], "values": {"filled_shells": {"Pd 4d": {"electrons_per_atom": 9.4, "centre_eV": -2.57, "lower_mark_eV": -4.6, "upper_mark_eV": -0.6}, "Cu 3d": {"electrons_per_atom": 9.8, "centre_eV": -2.08, "lower_mark_eV": -3.7, "upper_mark_eV": -0.8}, "Se 4p": {"electrons_per_atom": 4.1, "centre_eV": -5.39, "lower_mark_eV": -6.7, "upper_mark_eV": -1.3}}, "states_at_the_fermi_level_per_eV_per_atom": 0.83, "mean_states_per_eV_per_atom_in_ranges_from_the_fermi_level": {"−1.5 to 0 eV": 1.85, "−0.3 to 0 eV": 1.04, "0 to 0.3 eV": 0.47, "0 to 1.5 eV": 0.33}, "shares_at_the_fermi_level_percent": {"Pd 4d": 76, "Cu 3d": 10, "Se 4p": 4, "the rest": 11}, "states_at_the_fermi_level_per_eV_per_atom_of_its_element": {"Pd 4d": 1.0, "Cu 3d": 0.26, "Se 4p": 0.57}}, "structure": {"cell": {"a": 11.797, "c": 6.654}, "sites": [["Pd", "18f", 0.0137, 0.143, 0.6624], ["Pd", "18f", 0.066, 0.5603, 0.6716], ["Cu", "18f", 0.0337, 0.2803, 0.3315], ["Se", "3a", 0, 0, 0]], "relaxed_in": "r²SCAN", "starting_structure": "a calculated one from the Alexandria database"}, "ground_state": {"method": "r²SCAN", "program": "our DFT code", "energy_above_hull_meV_per_atom": 60, "magnetic_order": "none"}, "notes_on_the_results": {"notes": ["Within 1.5 eV of the Fermi level the density of states, per eV and atom and averaged over about 0.1 eV, is highest (2.35) at −0.85 eV. Within 1.5 eV of the Fermi level it is lowest (0.21) at +1.35 eV."]}, "run_times": {"this_property": ["Our DFT code, r²SCAN single point with density of states (19 atoms, 7×7×7 k-mesh, 12×12×12 k-mesh for the density of states): 8.1 min on 16 vCPUs (Intel Xeon)."]}}